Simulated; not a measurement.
{"property": "XPS core-level shifts at a defect", "host": "wurtzite GaN", "formula": "GaN", "space_group": "P6_3mc", "defect": "Al on a site of Ga next to an interstitial Be", "symbol": "Al_Ga–Be_i(+2)", "charge": 2, "series": ["Core-level shifts of Be in wurtzite GaN", "Core-level shifts of Al in wurtzite GaN", "Core-level shifts of the host's atoms around a guest on a site of Ga next to an interstitial Be in wurtzite GaN"], "method": "Every value is calculated by DFT, and not measured, in the plane-wave PAW program VASP 6.6.1. The cell has 156 sites, on a lattice from r²SCAN in our DFT code, with one mean-value k-point, a cutoff of 410 eV, a finer grid for the density than usual and the PAW files Al_GW, Be_GW, Ga_d_GW and N. The start is the lowest state of this charge in an earlier search of many sites, shapes and spins, in r²SCAN and HSE06. Its relaxation is in the meta-GGA r²SCAN, as a closed shell. That state's bonds, charges and core levels are used to choose at most three atoms, within 5.5 Å of the defect. On that structure, r²SCAN, the screened hybrid HSE06 and the GGA PBEsol give each one's binding energy as the difference of two total energies (ΔSCF), without and with a whole core hole. Its electron leaves the cell, the valence electrons relax, and the atoms and the other core electrons are held. The hole has no spin, and there is no spin–orbit coupling. Such an energy holds a constant of the PAW file, so only its shift is given, from a reference in the same supercell. Our own code aligns each cell with the perfect one by its far atoms' core levels, and takes out the potential of a charged defect's images, as Kumagai and Oba's point charges (Phys. Rev. B 89, 195205) in the crystal's calculated static permittivity. Bader charges are from critic2, with the smooth valence density summed in the whole density's basins, so they can differ from all-electron ones. The warm-ups start from neutral atoms' density, which in a charged cell draws a harmless warning from VASP's mixer (BRMIX).", "definitions": "A positive shift is to a higher binding energy. It's that between two peaks of one sample, with one Fermi level, in the limit of few defects. A defect that moves the Fermi level also moves all the peaks together, which isn't counted. A charged defect's own potential is counted, with no screening by free carriers or by a nearby defect of the other sign. The initial-state part is from the Kohn–Sham core level in the ground state, and the screening part is the rest, which is negative where the electrons screen the hole better than at the reference. The final state is the one that an SCF with a closed shell reached, and there are no satellites, widths or intensities. Few atoms lie beside a dilute defect, so a shift doesn't show that its peak could be seen. A small v is a vacancy.", "lab_check": "This method missed its lab check, whose mark was a mean miss of 25%. On 36 shifts of a host's atom with one or two known bonds changed, r²SCAN's mean miss was 0.63 eV, or 56% of the measured shifts' mean size (59% in HSE06 and 52% in PBEsol). Of the 34 that were measured at 0.3 eV or more, it gave 33 the right sign and 1 almost no shift, but it gave the smaller shift of Si–H in silicon the wrong sign. All are lines of O, C, Si, Ge or As, so no metal's line was checked, and none was measured at a lone defect in a bulk crystal. They are of the same bond at a surface, at an interface or in a film, where its strain, screening and charge differ. Our shift was too large in 13 of the 14 where our defect was charged (mostly O–H), and too small in 15 of the 22 where it was neutral. On 6 shifts between two forms of a guest, mostly in heavily doped or implanted samples, r²SCAN's mean miss was 2.55 eV (89%), with every sign right. Most of that miss is from two shifts in SiO₂ between forms of opposite charge, which it made about 2.5 times too large.", "known_error": "In our tests in r²SCAN, a cell about twice as large moved 35 shifts at 16 charged defects by a mean 0.02 eV (1.5% of their mean size) and at most 0.08, and 12 shifts at 6 neutral ones by a mean 0.04 eV (6%) and at most 0.15, at a deep defect in silicon. A cutoff of 600 eV with harder PAW files for the light elements moved 20 shifts by a mean 0.01 eV (0.7%). Like atoms' core levels in the perfect cells differ by up to 0.04 eV, and mostly by under 0.01, so a shift of under 0.1 eV means little. Searching 61 defects again, with three times the random moves, found a lower state at 7 of their 183 stable charges (4%).", "notes": ["For Be 1s, r²SCAN's initial-state shifts are rough, and so are its screening parts. The whole shifts aren't affected.", "In our tests on a few gas molecules, the frozen core of this PAW file for Al put two Al 2p shifts a mean 0.15 eV (12%) off all-electron ΔSCF's in PySCF."], "lines": [{"line": "Be 1s", "atom": "Be1", "which": "the defect's own Be", "neighbours_in_r²SCAN": "3 N at 1.67 to 1.68 Å, 1 Al at 2.24 Å and 5 Ga at 2.26 to 2.59 Å", "Bader_charge_in_r²SCAN_e": 1.68, "against": "the line of Be_Ga(-1) in the same crystal", "shift_eV": {"r²SCAN": 2.7, "HSE06": 2.79, "PBEsol": 2.61}, "agreement_between_methods": "The three methods agree on the sign. They span 0.18 eV, or 7% of their mean size.", "alignment_and_images_included_in_r²SCAN_eV": 1.07, "reference_sites_in_r²SCAN": [{"neighbours": "4 N at 1.82 to 1.83 Å", "Bader_charge_e": 1.71}]}, {"line": "Al 2p", "atom": "Al2", "which": "the defect's own Al", "neighbours_in_r²SCAN": "4 N at 1.83 to 1.95 Å and 1 Be at 2.24 Å", "Bader_charge_in_r²SCAN_e": 2.4, "against": "the line of Al_Ga(0) in the same crystal", "shift_eV": {"r²SCAN": 1.16, "HSE06": 1.19, "PBEsol": 1.12}, "agreement_between_methods": "The three methods agree on the sign. They span 0.07 eV, or 6% of their mean size.", "parts_in_r²SCAN_eV": {"initial_state": 1.18}, "alignment_and_images_included_in_r²SCAN_eV": 0.69, "reference_sites_in_r²SCAN": [{"neighbours": "4 N at 1.89 to 1.90 Å", "Bader_charge_e": 2.41}]}, {"line": "N 1s", "atom": "N4", "which": "the N whose bonds the defect changes most, or one of several such, which is on or near a site of its own, 1.7 Å from the nearest part of the defect", "neighbours_in_r²SCAN": "1 Be at 1.67 Å, 1 Al at 1.95 Å and 3 Ga at 2.05 to 2.12 Å", "Bader_charge_in_r²SCAN_e": -2.01, "against": "the line of N in the perfect crystal", "shift_eV": {"r²SCAN": 1.36, "HSE06": 1.4, "PBEsol": 1.28}, "agreement_between_methods": "The three methods agree on the sign. They span 0.12 eV, or 9% of their mean size.", "parts_in_r²SCAN_eV": {"initial_state": 1.3, "screening": 0.06}, "alignment_and_images_included_in_r²SCAN_eV": 0.68, "reference_sites_in_r²SCAN": [{"neighbours": "4 Ga at 1.95 Å", "Bader_charge_e": -1.61}]}], "structure_in_r²SCAN": {"shape": "One Be lies between the sites, with 3 N at 1.67 to 1.68 Å, 1 Al at 2.24 Å and 5 Ga at 2.26 to 2.59 Å. One Al lies on a 4-fold site of Ga, with 4 N at 1.83 to 1.95 Å and 1 Be at 2.24 Å. Those two atoms are 2.24 Å apart.", "largest_force_eV_per_Å": 0.03, "triplet_above_the_closed_shell_at_this_structure_and_k_point_eV": 3.1, "nearest_and_most_shifted_atoms": {"columns": "atom, x, y and z (Å from the defect's middle), Bader charge (e), and initial-state shift (eV; Al 2p, Be 1s, Ga 2p and N 1s) from its own site in the perfect crystal, or for one of the defect's own atoms from its reference", "rows": ["Al2 0.870 -0.503 0.500 +2.40 +1.18", "N3 -2.301 1.329 -0.263 -1.85 +1.42", "N4 0.588 1.283 -0.240 -2.01 +1.30", "N5 -0.816 -1.151 -0.241 -2.01 +1.30", "N6 2.326 -1.344 -0.224 -1.83 +0.52", "N7 0.753 -0.435 2.345 -1.83 +0.56", "Ga8 -0.852 2.516 0.527 +1.58 +1.36", "Ga9 -2.604 -0.523 0.525 +1.58 +1.35", "Ga10 -2.473 1.428 -2.298 +1.60 +0.98", "Ga11 0.761 1.420 -2.289 +1.59 +1.02", "Ga12 -0.852 -1.373 -2.288 +1.59 +1.02", "N13 -2.450 -0.431 -2.843 -1.61 +0.78", "N14 -0.852 2.338 -2.845 -1.61 +0.79", "N15 0.743 -0.432 -2.853 -1.61 +0.77", "Ga16 2.349 -1.358 3.018 +1.62 +0.58", "Ga17 2.321 2.322 0.402 +1.62 +1.08", "Ga18 -0.854 -3.174 0.399 +1.62 +1.08"]}, "references": {"Al_Ga(0)": "One Al lies on a 4-fold site of Ga, with 4 N at 1.89 to 1.90 Å.", "Be_Ga(-1)": "One Be lies on a 4-fold site of Ga, with 4 N at 1.82 to 1.83 Å."}, "primitive_cell_Å": ["3.1839 0.0000 0.0000", "-1.5920 2.7574 0.0000", "0.0000 0.0000 5.1846"], "supercell_matrix": [[3, -1, 1], [-2, -3, 2], [1, -2, -2]], "nearest_image_Å": 12.6}, "run_times": ["r²SCAN relaxation in VASP, with core levels and a triplet's single point, 3 runs (156 to 157 atoms): 1,068 to 1,360 s each on 16 vCPUs (AMD EPYC).", "r²SCAN relaxation of the perfect cell in VASP, with core levels (156 atoms): 701 s on 16 vCPUs (AMD EPYC).", "r²SCAN single point in VASP, and its Bader charges in critic2, 4 runs (156 to 157 atoms): 556 to 752 s each on 16 vCPUs (AMD EPYC).", "r²SCAN single points without a core hole and with each, in VASP, from a semilocal warm-up, 4 runs (156 to 157 atoms): 733 to 1,927 s each on 16 vCPUs (AMD EPYC, Intel Xeon).", "HSE06 single point without a core hole, in VASP, from a semilocal warm-up, 4 runs (156 to 157 atoms): 2,185 to 3,180 s each on 16 vCPUs (AMD EPYC, Intel Xeon).", "HSE06 single point with a core hole, in VASP, from a semilocal warm-up, 6 runs (156 to 157 atoms): 1,786 to 4,526 s each on 16 vCPUs (AMD EPYC, Intel Xeon).", "PBEsol single points without a core hole and with each, in VASP, from a semilocal warm-up, 4 runs (156 to 157 atoms): 486 to 1,338 s each on 16 vCPUs (AMD EPYC).", "PBEsol single point without a core hole, in VASP, from a semilocal warm-up (156 atoms): 181 s on 16 vCPUs (Intel Xeon)."]}